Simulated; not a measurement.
{"formula": "Tl2Se3", "space_group": "C2/c", "property": "surface energy and band edges", "of": {"face": "(0 0 1)", "termination": "half a plane of Se, with Se at 1.29 Å and Tl at 1.54 Å beneath it as cut"}, "method": {"name": "r²SCAN+rVV10 on a slab, with HSE06 for the band edges that are marked so", "program": "dft", "known_error": "In our tests on ten faces, ionisation energies were on average 0.4 eV off in HSE06 and 0.8 in r²SCAN, and up to 1.1 and 1.7 too low (MgO), and seven faces' affinities 0.3 and 0.4 eV off on average, and up to 0.9 and 1.2; the surface energy is untested."}, "notes": ["The cut leaves half of one plane on each side, and a face that ends in a whole plane can have very different values.", "The cut breaks 10.1 Tl–Se (3.09 to 3.48 Å) and 2.5 Se–Se (2.66 Å) bonds per nm², besides 5.0 Tl–Se (3.64 Å) and 2.5 Tl–Tl (3.47 Å) contacts, for the two new faces together.", "The slab is bare and stoichiometric. A learned potential (PET-OMat) chose its cut and starting positions, from which r²SCAN+rVV10 relaxed it, with its middle held. A reconstruction may have been missed.", "The remaining notes are on the crystal's structure and ground state.", "Without spin–orbit coupling, a narrow gap in r²SCAN+rVV10 of a compound of Sb, Te, Hg or Tl can be too wide as well as too narrow."], "caution": "Some of these results are doubtful; see the notes after them.", "values": {"surface_energy_J_per_m2": 0.31, "ionisation_energy_eV": 4.78, "electron_affinity_eV": 3.99, "ionisation_energy_hse06_eV": 4.88, "electron_affinity_hse06_eV": 3.81, "gap_at_face_eV": 0.8, "tensile_surface_stress_averaged_over_directions_N_per_m": 0.2, "outer_atoms_move_out_from_slab_middle_A": {"Se": -0.17}}, "structure": {"cell": {"a": 12.503, "b": 6.338, "c": 7.442, "beta": 110.74}, "sites": [["Tl", "8f", 0.1104, 0.1724, 0.4719], ["Se", "4e", 0, 0.644, 0.25], ["Se", "8f", 0.1869, 0.3373, 0.0648]], "relaxed_in": "r²SCAN+rVV10", "starting_structure": "a calculated one from the Materials Project", "slab": {"atoms": 60, "thickness_A": 20.9, "surface_cell": {"a": 6.34, "b": 12.5, "gamma": 90.0}}}, "ground_state": {"method": "r²SCAN+rVV10", "program": "dft", "energy_above_hull_meV_per_atom": 36, "magnetic_order": "none"}, "notes_on_the_results": {"notes": ["The surface stress isn't converged with thickness: a thinner slab gives 0.4 N/m.", "The values leave out spin–orbit coupling, which takes the crystal's gap from 0.80 to 0.72 eV, and can move both band edges.", "Another cut of this face gives 0.3 J/m², as the mean of its two sides.", "The remaining notes are on the crystal's structure and ground state.", "Learned potentials relaxed some other structures of this formula and put them higher, and DFT didn't calculate them, so one may still be lower."]}, "run_times": {"this_property": ["The learned potential PET-OMat, first guess at the structure, which DFT may not use (10 atoms): 7 s on 4 vCPUs (AMD EPYC).", "The learned potential PET-OMat, screening and relaxations of candidate slabs, 3 runs (at most 128 atoms): from 81 s (1 face) to 7.9 min (14 faces) on 16 vCPUs (AMD EPYC), summing to 11 min.", "r²SCAN+rVV10 relaxation in a fixed cell, 10 runs (cell with vacuum): from 40 s (30 atoms, 12 k-points, 7 steps) to 2.8 min (60 atoms, 8 k-points, 9 steps) on 16 vCPUs (AMD EPYC), summing to 14 min.", "r²SCAN+rVV10 single point, 16 runs: from 10 s (30 atoms, 6 k-points, cell with vacuum) to 86 s (40 atoms, 64 k-points, cell with vacuum) on 16 vCPUs (AMD EPYC), summing to 9.9 min.", "r²SCAN+rVV10 single point, 3 runs (10 atoms): from 21 s (128 k-points) to 25 s (112 k-points) on 4 vCPUs (AMD EPYC), summing to 69 s.", "r²SCAN+rVV10 single point with band energies, 3 runs (cell with vacuum): from 51 s (30 atoms, 20 k-points, bands at 20 k-points) to 2.2 min (60 atoms, 15 k-points, bands at 14 k-points) on 16 vCPUs (AMD EPYC), summing to 4.7 min.", "r²SCAN+rVV10 single point with band energies, 2 runs (10 atoms, bands at 1 k-point): 10 s (60 k-points) and 11 s (75 k-points) on 4 vCPUs (AMD EPYC).", "HSE06 single point with band energies (10 atoms, 60 k-points, bands at 9 k-points): 28 s on 16 vCPUs (AMD EPYC).", "HSE06 single point, 3 runs (cell with vacuum): from 44 s (20 atoms, 9 k-points) to 4.7 min (40 atoms, 6 k-points) on 16 vCPUs (AMD EPYC), summing to 7.0 min.", "Together these used 12 vCPU-hours.", "These runs were for 5 cuts of its faces together."]}}